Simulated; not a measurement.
{"formula": "La3Co", "space_group": "P6_3/mcm", "property": "plasma frequency and Fermi velocity", "method": {"name": "r²SCAN", "program": "The DFT code and BoltzTraP2 26.3.1", "known_error": "In our tests on 28 metals, its plasma frequencies missed the measured ones by 13% in the median and were mostly too high, most of all in the magnets Fe and FeSn, at 1.7 and 2.6 times the measured."}, "notes": ["BoltzTraP2 interpolated the bands from 3472 irreducible k-points. The sums over the Fermi surface are at 300 K, without spin–orbit coupling, averaged over magnetic domains. The plasma frequency is Drude's, unscreened. All electrons are taken to have one mean free path λ, which isn't calculated. Correlations that make electrons heavier are left out.", "These are the figures of the magnetic order that is given, and can change much with that order.", "The remaining notes are on the crystal's structure and ground state.", "r²SCAN puts the magnetic metals Cr, Fe and Co too low in energy beside many of their compounds, so one that has been made can seem unstable, most of all where that element is among its competing phases."], "caution": "The crystal's structure or ground state is in some doubt; see the notes after the results.", "values": {"plasma_frequency_eV": 2.57, "rms_fermi_velocity_1e5_m_per_s": 2.52, "resistivity_times_mean_free_path_1e-16_ohm_m2": 20.4, "lowest_plasma_frequency_eV": 2.19, "highest_plasma_frequency_eV": 3.21, "resistivity_times_mean_free_path_along_best_axis_1e-16_ohm_m2": 13.3, "resistivity_times_mean_free_path_along_worst_axis_1e-16_ohm_m2": 28.0}, "structure": {"cell": {"a": 6.867, "c": 6.244}, "sites": [["La", "6g", 0.3335, 0, 0.25], ["Co", "2b", 0, 0, 0]], "relaxed_in": "r²SCAN", "starting_structure": "a calculated one from the Alexandria database"}, "ground_state": {"method": "r²SCAN", "program": "dft", "energy_above_hull_meV_per_atom": 69, "magnetic_order": "antiferromagnetic"}, "notes_on_the_results": {"notes": ["The plasma frequency is 2.19 eV in the ab plane and 3.21 along c, with a root mean square of 2.57. On their own k-mesh, these sums have 1.27 states per eV and atom at the Fermi level.", "The resistivity times λ is 28.0 × 10⁻¹⁶ Ω m² in the ab plane and 13.3 along c, with a harmonic mean of 20.4.", "The remaining notes are on the crystal's structure and ground state.", "Another structure of this formula, one from the Materials Project in space group Pnma, lies 40 meV per atom below the crystal.", "DFT often gives a metal weak moments that the real one lacks, so this one's may not be real."]}, "run_times": {"this_property": ["r²SCAN single point with band energies, 21 runs (16 atoms, 256 k-points, spin-polarised): from 1.7 min (bands at 80 k-points) to 5.0 min (bands at 320 k-points) on 16 vCPUs (Intel Xeon), summing to 72 min.", "BoltzTraP2, band interpolation and Boltzmann transport, 5 runs (16 atoms): from 4 s (26 bands, 36 irreducible k-points) to 17 s (30 bands, 1,260 irreducible k-points) on 4 vCPUs (AMD EPYC), summing to 37 s.", "BoltzTraP2, band interpolation and Boltzmann transport (16 atoms, 30 bands, 3,472 irreducible k-points): 93 s on 32 vCPUs (AMD EPYC).", "Together these used 20 vCPU-hours."]}}